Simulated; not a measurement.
{"step": "a step that breaks Al92–O147 and H221–H222 and forms Al92–H221, Al98–O114 and O156–H222, which the search gave in place of Al–O + H₂ → Al–H + H–O", "site": "one of the stack's own Al–O bonds", "place": "1.8 Å into the amorphous Al₂O₃ from interface 1, monolayer WSe₂ under amorphous Al₂O₃", "stack": "amorphous Al₂O₃ on monolayer WSe₂", "model": "The clean cell has 220 atoms and is 13.2 × 11.4 Å in the plane. It repeats 6 Å of monolayer WSe₂ and 13 Å of amorphous Al₂O₃, with no vacuum. The periodic stack alternates unstrained monolayer WSe₂ with amorphous Al₂O₃, whose outermost O atoms are 11 Å apart, across van der Waals gaps. The oxide's faces have 2.7 H atoms per nm², in six hydroxyl groups and one water molecule that is bound to Al. The oxide was melted and quenched alone, between flat walls, on the learned potential NEP89, and then annealed on the learned potential PET-MAD, while a restraint kept the film from polarising along the normal. This one was chosen from 8 that r²SCAN+rVV10 relaxed, by their energies, gaps, built-in fields and odd coordinations. r²SCAN+rVV10 aged it by keeping whichever of 126 local disturbances lowered it, and relaxed its atoms and its period. It is one model of many possible local structures.", "method": "Plane-wave PAW DFT in our DFT code, with waves that fade out about a cutoff of 510 eV and end at 561, the one k-point (¼, ¼, ¼) and 0.01 eV of Gaussian smearing. A model of springs sketched routes for this step, with its possible partners and the sides from which they meet. PET-MAD and another learned potential followed those, and proposed 2 routes. The meta-GGA r²SCAN took a single point at each one's top, and relaxed the ends of each, with all atoms free in a fixed lattice. It ran a climbing-image nudged elastic band of five inner images on 1 of them. The screened hybrid HSE06 then relaxed that route's ends and band again. The values in the double range-separated hybrid HISS are single points on HSE06's structures. The values in the GGA RPBE are single points on r²SCAN's structures. In this stack r²SCAN has rVV10 and HSE06 has D3(BJ), and the others have no dispersion. The periodic images of each stage's fitted dipole are removed by this study's own model of layered dielectrics. In the model that corrects for periodic images, the sheet has its bulk crystal's permittivities over one layer's spacing, and a further 0.6 Å of vacuum, with smoothed edges, parts it from the insulator on each side. That width was fitted to the far atoms' potentials in 58 charged states of such stacks with glasses, and in five with h-BN. Every functional's start, top and end were solved with a search for lower electronic states. This is one step at one site of one model, and another mechanism can be lower. The energies have no vibrations, tunnelling or temperature.", "known_errors": "Against 10 measured activation energies of H₂'s reaction with dangling bonds and of the H's loss, with zero-point terms, HSE06 was 0.35 eV off on average (16% of their size). That missed our marks, but beat predicting no change between like cases. The others' mean misses were: HISS 0.36 eV (17%), r²SCAN 0.39 eV (18%). At the Si and Ge of a channel, its barriers counted from H₂ in the gas were on average 0.33 eV too low (21%), and its energies to free an H atom 0.48 eV too high (18%). Some of the measured barriers count from H₂ dissolved in the oxide, which could move that first error by 0.1 eV (6%) either way. Those are all in Si, SiGe, SiC or SiO₂, and no other material's, passivant's or step's energy was checked. In 162 cases drawn at random, a wider search from another seed found a top over 0.1 eV lower in r²SCAN for 11, by up to 1.05 eV (65% of its barrier). In 124 cases, VASP's r²SCAN barrier on the same structures differed by 0.01 eV on average (0.9%).", "notes": ["The path was begun for the named step, so a more direct one between these ends can be much lower.", "In HSE06 and r²SCAN the step between the relaxed ends differs from its name, as O156–H222 also forms and O147–H222 is parted at both ends.", "In HSE06 and r²SCAN no part of the molecule ends on the bond's own O147.", "In HSE06 the program warned that an end may lie above its minimum, which would make the barrier from it too low.", "In HSE06 the path dips at least 0.09 eV under its end on that side of the top, so the barrier from that dip is higher."], "conventions": "The reaction energy is the end's less the start's. Each is this route's own local minimum, with the reactants or the products side by side, and their lowest form can lie well under it. Atoms keep their numbers in the clean stack, but for added ones and the site's own H, which follow those, and z runs across the layers. Each near atom is given in one periodic image, so a bond may cross the cell's edge. An IAO charge is an atom's charge in our DFT code's intrinsic atomic orbitals.", "bonds_in_HSE06": {"broken": ["Al92–O147", "H221–H222"], "formed": ["Al92–H221", "Al98–O114", "O156–H222"]}, "barrier_eV": {"HSE06": 1.31, "HISS": 1.36, "r²SCAN": 1.39, "RPBE": 1.23}, "reverse_barrier_eV": {"HSE06": 0.88, "HISS": 0.88, "r²SCAN": 0.9, "RPBE": 0.82}, "reaction_energy_eV": {"HSE06": 0.42, "HISS": 0.48, "r²SCAN": 0.48, "RPBE": 0.41}, "eV over the neutral site alone and H₂ in the gas": {"start": {"HSE06": 0.52, "HISS": 0.67, "r²SCAN": 0.62, "RPBE": 1.07}, "top": {"HSE06": 1.82, "HISS": 2.03, "r²SCAN": 2.01, "RPBE": 2.3}, "end": {"HSE06": 0.94, "HISS": 1.15, "r²SCAN": 1.1, "RPBE": 1.48}}, "agreement_of_the_functionals": {"spread_of_the_barrier": "0.16 eV, or 12% of HSE06's barrier", "all_give_the_reaction_energy_one_sign": true}, "paths": {"HSE06": {"distance_along_it_angstrom": [0.0, 1.26, 2.74, 3.93, 5.36, 6.48, 7.97], "uncorrected_energy_eV": [0.0, 0.31, 1.27, 1.31, 0.95, 0.34, 0.43], "lengths_angstrom": {"Al92–O147": [2.02, 2.36, 2.75, 2.88, 3.04, 3.13, 2.79], "Al92–H221": [2.0, 1.95, 1.63, 1.57, 1.56, 1.57, 1.63], "Al98–O114": [2.57, 2.56, 2.24, 2.58, 2.34, 2.75, 2.14], "O147–H222": [2.57, 1.88, 0.98, 0.97, 0.99, 1.66, 1.72], "O156–H222": [5.52, 4.73, 3.74, 3.29, 1.84, 1.0, 0.99], "H221–H222": [0.75, 0.76, 1.96, 2.87, 4.15, 4.91, 4.61]}}, "r²SCAN": {"distance_along_it_angstrom": [0.0, 0.96, 2.07, 2.96, 4.06, 5.45, 6.6], "uncorrected_energy_eV": [0.0, 0.05, 0.53, 1.24, 1.39, 1.0, 0.49], "lengths_angstrom": {"Al92–O147": [2.02, 2.03, 2.54, 2.68, 2.71, 2.94, 2.78], "Al92–H221": [1.99, 1.97, 1.91, 1.67, 1.63, 1.62, 1.64], "Al98–O114": [2.57, 2.51, 2.38, 2.11, 2.09, 2.03, 2.11], "O147–H222": [2.56, 2.32, 1.72, 1.01, 0.97, 1.0, 1.72], "O156–H222": [5.48, 5.17, 4.52, 3.81, 3.13, 1.78, 1.0], "H221–H222": [0.75, 0.75, 0.77, 1.6, 2.8, 4.0, 4.57]}}}, "hydrogen's_vibrations_in_r²SCAN": {"moving_atoms_with_all_others_held": ["H221", "H222"], "harmonic_modes_per_cm": {"start": [391, 474, 527, 849, 1122, 4167], "top": ["371i", 779, 835, 956, 1700, 3525], "end": [732, 745, 864, 1339, 1650, 2976], "H₂ in the gas": [4437]}, "zero_point_energy_to_add_eV": {"barrier": {"H": 0.017, "D": 0.012}, "top_over_H₂_in_the_gas": {"H": 0.21, "D": 0.15}, "reverse_barrier": {"H": -0.032, "D": -0.022}, "reaction_energy": {"H": 0.048, "D": 0.034}}}, "rates": {"about": "Estimates as (kT/h) exp(−barrier/kT), with any zero-point term above, and with no entropy or tunnelling. They are for atoms that already lie as at that end, so the supply of a reactant isn't in them. A barrier under 0.15 eV has none, nor has a path with no top between its ends, or an end that is held or that lies over a dip. The isotope ratio is from the harmonic partition functions of the modes above. An error of 0.1 eV is a factor of 18 at 125 °C, and of 6 at 400 °C.", "forward at 125 °C": {"log10_per_second": {"HSE06": -3.9, "HISS": -4.5, "r²SCAN": -4.9, "RPBE": -2.9}, "spread_in_decades": 2.0, "rate_over_that_with_D_for_every_moving_H": 1.2}, "forward at 400 °C": {"log10_per_second": {"HSE06": 3.2, "HISS": 2.8, "r²SCAN": 2.6, "RPBE": 3.8}, "spread_in_decades": 1.2, "rate_over_that_with_D_for_every_moving_H": 1.4}, "reverse at 125 °C": {"log10_per_second": {"HSE06": 2.2, "HISS": 2.2, "r²SCAN": 1.9, "RPBE": 2.9}, "spread_in_decades": 1.0, "rate_over_that_with_D_for_every_moving_H": 1.4}, "reverse at 400 °C": {"log10_per_second": {"HSE06": 6.8, "HISS": 6.8, "r²SCAN": 6.6, "RPBE": 7.2}, "spread_in_decades": 0.6, "rate_over_that_with_D_for_every_moving_H": 1.3}}, "electrons_in_HSE06": {"gap of monolayer WSe₂, eV": 1.75, "start": {"iao_charges": {"H221": 0.01, "H222": 0.07, "Al92": 1.29, "O147": -0.91}}, "top": {"iao_charges": {"H221": -0.31, "H222": 0.41, "Al92": 1.15, "O147": -0.77}}, "end": {"iao_charges": {"H221": -0.32, "H222": 0.39, "Al92": 1.13, "O147": -0.92}}}, "ends_in_HSE06": {"start": [{"atom": "H221", "bonds_angstrom": {"H222": 0.754}}, {"atom": "H222", "bonds_angstrom": {"H221": 0.754}}, {"atom": "Al92", "bonds_angstrom": {"O114": 1.744, "O208": 1.816, "O116": 1.892, "O115": 1.987, "O147": 2.02}}, {"atom": "O147", "bonds_angstrom": {"Al106": 1.697, "Al98": 1.709, "Al92": 2.02}, "bond_angles_degrees": [96.8, 106.0, 143.2]}], "end": [{"atom": "H221", "bonds_angstrom": {"Al92": 1.629}}, {"atom": "H222", "bonds_angstrom": {"O156": 0.993}}, {"atom": "Al92", "bonds_angstrom": {"H221": 1.629, "O114": 1.799, "O116": 1.878, "O115": 1.897, "O208": 2.05}}, {"atom": "O147", "bonds_angstrom": {"Al106": 1.669, "Al98": 1.728}, "bond_angles_degrees": [143.8]}]}, "near_atoms_in_HSE06_angstrom": {"start": {"H222": [-1.57, -1.95, -0.33], "O147": [0.01, -0.82, 1.35], "Al98": [-0.87, 0.37, 2.22], "Al106": [1.53, -1.56, 1.24], "Se18": [-1.37, -0.37, -2.24], "O128": [-2.06, 1.41, 1.41], "H221": [-1.02, -2.43, -0.52], "O116": [0.62, -3.12, 0.91], "Al92": [-1.08, -2.52, 1.47], "O176": [0.18, 1.75, 2.63], "O114": [-2.5, -1.5, 1.49], "O156": [2.54, 1.28, 1.44], "O184": [3.23, -1.37, 0.79], "O193": [-1.38, -0.22, 3.76], "Al63": [1.78, 2.78, 1.92], "Se46": [0.31, -3.3, -2.26], "O191": [2.26, -2.37, 2.77], "Al65": [3.85, 0.22, 1.55], "O208": [-0.75, -2.92, 3.21], "Al78": [1.48, -3.96, 2.18], "Al69": [-4.08, -1.56, 2.12], "Al94": [-0.57, -1.69, 4.55], "O115": [-2.18, -4.08, 0.93], "Se39": [-3.02, -3.28, -2.26], "H213": [-1.71, -4.92, 0.88]}, "top, those over 0.1 Å from the start": {"H222": [0.0, 0.0, 0.0], "O147": [0.22, -0.27, 0.9], "Al106": [1.56, -1.42, 1.12], "Se18": [-1.35, -0.49, -2.21], "H221": [-1.35, -2.4, -0.78], "O116": [0.53, -2.86, 0.89], "Al92": [-1.3, -2.72, 0.76], "O114": [-2.36, -1.57, 1.49], "O156": [2.6, 1.39, 1.48], "O184": [3.26, -1.27, 0.74], "O193": [-1.26, -0.31, 3.66], "Se46": [0.32, -3.42, -2.23], "O191": [2.2, -2.11, 2.73], "O208": [-0.39, -2.99, 3.25], "Al78": [1.2, -3.67, 2.35], "Al69": [-3.98, -1.58, 2.1], "Al94": [-0.47, -1.72, 4.54], "O115": [-2.32, -4.29, 0.86], "Se39": [-3.02, -3.4, -2.24], "H213": [-1.93, -5.19, 0.88]}, "end, those over 0.1 Å from the start": {"H222": [1.68, 0.81, 1.24], "O147": [0.43, -0.37, 1.16], "Al98": [-0.92, 0.27, 2.03], "Al106": [1.56, -1.6, 1.15], "Se18": [-1.32, -0.47, -2.13], "H221": [-1.23, -2.33, -0.48], "Al92": [-1.16, -2.66, 1.11], "O176": [0.17, 1.82, 2.54], "O114": [-2.27, -1.32, 1.56], "O156": [2.49, 1.35, 1.37], "O193": [-1.27, -0.15, 3.69], "Al63": [1.69, 2.95, 1.96], "Se46": [0.35, -3.36, -2.16], "O208": [-0.7, -2.92, 3.09], "Al78": [1.45, -3.89, 2.25], "Al69": [-3.93, -1.49, 2.08], "Al94": [-0.54, -1.68, 4.44], "O115": [-2.28, -4.18, 0.91], "Se39": [-2.96, -3.34, -2.16], "H213": [-1.85, -5.06, 0.92]}}, "other_routes_in_r²SCAN": ["Its end relaxed to the start's bonds, or most of the way."], "run_times": ["r²SCAN relaxation in our DFT code (220 atoms): 133 s on 16 vCPUs (AMD EPYC).", "r²SCAN single point with a search for lower states in our DFT code, 4 runs (220 to 222 atoms): 328 to 770 s each on 16 vCPUs (AMD EPYC, Intel Xeon).", "sketches of the reaction's routes from a model of springs: 4 s on 2 vCPUs (Intel Xeon).", "searches for saddles and their ends with a learned potential, and not DFT (222 atoms): 30 s on one shared H100.", "r²SCAN single point in our DFT code, 2 runs (222 atoms): 41 to 53 s each on 16 vCPUs (AMD EPYC, Intel Xeon 6975P-C).", "r²SCAN relaxation of a reaction's end in our DFT code, 4 runs (222 atoms): 176 to 394 s each on 16 vCPUs (AMD EPYC, AMD EPYC 9755, Intel Xeon).", "search of the reaction's routes with the learned potential PET-MAD (222 atoms): 953 s on 16 vCPUs (AMD EPYC).", "r²SCAN elastic band in our DFT code (222 atoms): 1,658 s on 16 vCPUs (Intel Xeon).", "HSE06 relaxation in our DFT code (220 atoms): 34 s on one H200.", "HSE06 single point with a search for lower states in our DFT code (220 atoms): 45 s on one H200.", "HSE06 relaxation of a reaction's end in our DFT code, 2 runs (222 atoms): 555 to 1,913 s each on 16 vCPUs (AMD EPYC, Intel Xeon).", "HSE06 elastic band in our DFT code (222 atoms): 3,270 s on 32 vCPUs (AMD EPYC).", "HSE06 single point with a search for lower states in our DFT code, 3 runs (222 atoms): 726 to 1,106 s each on 32 vCPUs (AMD EPYC).", "HISS single point with a search for lower states in our DFT code, 3 runs (222 atoms): 979 to 2,981 s each on 32 vCPUs (AMD EPYC, Intel Xeon).", "HISS single point with a search for lower states in our DFT code (220 atoms): 72 s on one H100.", "RPBE single point with a search for lower states in our DFT code, 4 runs (220 to 222 atoms): 68 to 168 s each on 16 vCPUs (AMD EPYC, Intel Xeon).", "r²SCAN displacements of hydrogen in our DFT code, 3 runs (222 atoms): 353 to 565 s each on 16 vCPUs (AMD EPYC 9755, Intel Xeon, Intel Xeon 6975P-C)."]}